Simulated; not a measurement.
{"formula": "Ag2ZnSiO4", "space_group": "I-4", "property": "orbital make-up of the electronic states", "method": {"name": "r²SCAN, with Löwdin's projections of the states", "program": "our DFT code", "known_error": "In our tests on 61 crystals, our DFT code and VASP agreed within 0.05 eV on a centre and 1 point on a share nine times in ten, but another choice of orbitals often changes a share by 10 to 60% of itself, and typically moves a centre by 0.1 eV, or by 0.3 for an early metal's d and 0.7 for a metal's p."}, "notes": ["Our DFT code projects the states on free atoms' orbitals, made orthogonal by Löwdin's method, and our own script averages over energy, so counts and shares are approximate.", "A shell's centre is the mean energy of the middle 80% of its filled states, over all its element's atoms, and its marks are the means around their 10% and 90% points. Its count includes its share of the bonds, so a formally empty shell has one too.", "What a shell has below the lowest energy that is counted, as in the 2s bands of N, O and F, is left out, so its count can be short.", "In our tests against measurement (in arXiv:1505.05245 and arXiv:2007.11150), r²SCAN put the d states of Zn and Cd 1.6 to 3.2 eV too high.", "Energies are from the valence-band top, and states are counted down to −12 eV, or −17 for Zn 3d. A shell may have gaps between its marks, so its centre is a mean and needn't be a level. Weight in a distant band can pull a mark far out, and the centre too.", "The shares of the highest filled and the lowest empty state are means over any states that are degenerate with them. Those within 0.3 eV can differ, since a flatter band nearby can outweigh that state.", "The remaining notes are on the crystal's structure and ground state.", "r²SCAN puts Cu's and Ag's filled d levels too high, so such a compound's gap is typically 0.8 to 1.5 eV too narrow, and can close."], "caution": "Some of these results are doubtful; see the notes after them.", "structure": {"cell": {"a": 4.996, "c": 8.272}, "sites": [["Ag", "2a", 0, 0, 0], ["Ag", "2c", 0, 0.5, 0.25], ["Zn", "2b", 0, 0, 0.5], ["Si", "2d", 0, 0.5, 0.75], ["O", "8g", 0.1519, 0.2773, 0.6376]], "relaxed_in": "r²SCAN", "starting_structure": "a calculated one from the Alexandria database"}, "values": {"filled_shells": {"Ag 4d": {"electrons_per_atom": 9.9, "centre_eV": -1.76, "lower_mark_eV": -3.6, "upper_mark_eV": -0.5}, "Zn 3d": {"electrons_per_atom": 9.9, "centre_eV": -4.73, "lower_mark_eV": -6.1, "upper_mark_eV": -2.5}, "Si 3p": {"electrons_per_atom": 0.9, "centre_eV": -5.0, "lower_mark_eV": -6.2, "upper_mark_eV": -1.9}, "O 2p": {"electrons_per_atom": 5.2, "centre_eV": -3.6, "lower_mark_eV": -6.5, "upper_mark_eV": -0.7}}, "shares_within_0.3_eV_of_the_valence_band_top_percent": {"Ag 4d": 51, "O 2p": 45, "Zn 3d": 2, "Si 3p": 1, "the rest": 2}, "shares_within_0.3_eV_of_the_conduction_band_bottom_percent": {"O 2p": 7, "Ag 4d": 2, "the rest": 90}, "shares_of_the_highest_filled_state_percent": {"O 2p": 49, "Ag 4d": 48, "Zn 3d": 2, "the rest": 1}, "shares_of_the_lowest_empty_state_percent": {"O 2p": 3, "Ag 4d": 2, "the rest": 95}}, "ground_state": {"method": "r²SCAN", "program": "our DFT code", "energy_above_hull_meV_per_atom": 14, "magnetic_order": "none"}, "notes_on_the_results": {"notes": ["The rest of the states lies in shells that aren't named, such as most elements' outer s, or in no orbital, as between the atoms. At the conduction-band bottom it is so large that the named shells are a poor description. Most metals' empty p shells aren't projected on, so their neighbours' counts and shares take in part of that weight."]}, "run_times": {"this_property": ["Our DFT code, r²SCAN single point with density of states (8 atoms, 7×7×7 k-mesh, 14×14×14 k-mesh for the density of states): 17 s on 16 vCPUs (AMD EPYC)."]}}